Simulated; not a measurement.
{"formula": "MgTi2O4", "space_group": "P1", "property": "effective masses", "method": {"name": "r²SCAN+U without spin–orbit coupling or phonons, as the bare bands' conductivity masses, averaged over each edge's carriers at 300 K", "program": "The DFT code and BoltzTraP2 26.3.1"}, "notes": ["A carrier's mass is the harmonic mean over directions.", "The distance to the next band is the least at one k-point, among the states within 0.1 eV of the edge.", "The moments are held in their order, which a real crystal may have lost at 300 K. Another order, even of nearly the same energy, can halve or double a heavy mass.", "Values are capped at 50 mₑ. A heavier mass is only rough, and the interpolation's noise can make it far too light.", "These masses can depend strongly on the U, and with the same U two codes differed by a quarter in one of our tests. Real carriers in such a crystal may hop as small polarons, which are left out.", "The remaining notes are on the crystal's structure and ground state.", "r²SCAN+U can choose the wrong magnetic order, or give one to a crystal that really has none.", "A U can give moments to a compound with one d electron that really has none, as it does the metal SrVO₃, and VO₂, whose ions really pair.", "With a U, an order of the d orbitals can distort a crystal far more than it really does."], "caution": "Some of these results are doubtful; see the notes after them.", "values": {"electron_mass_mₑ": 3.9, "electron_masses_by_direction_mₑ": {"at 7° from b": 2.8, "at 12° from [1−11]": 4.5, "at 20° from the normal to the ab plane": 5.4}, "electron_density_of_states_mass_mₑ": 3.6, "effective_density_of_conduction_states_at_300_K_per_cm3": 1.7e+20, "distance_to_the_next_conduction_band_of_its_spin_eV": 0.08, "hole_mass_mₑ": 9.9, "hole_masses_by_direction_mₑ": {"along c": 3.5, "at 17° from the normal to the ac plane": "over 50", "at 2° from the normal to the bc plane": "over 50"}, "hole_density_of_states_mass_mₑ": 13, "effective_density_of_valence_states_at_300_K_per_cm3": 1.2e+21, "distance_to_the_next_valence_band_of_its_spin_eV": 0.13}, "structure": {"cell": {"a": 5.978, "b": 6.022, "c": 6.052, "alpha": 60.43, "beta": 60.41, "gamma": 89.93}, "sites": [["Mg", "1a", 0, 0, 0], ["Mg", "1a", 0.3772, 0.1293, 0.247], ["Ti", "1a", 0.372, 0.6332, 0.7438], ["Ti", "1a", 0.3775, 0.6328, 0.2515], ["Ti", "1a", 0.7534, 0.2597, 0.4931], ["Ti", "1a", 0.8859, 0.6341, 0.7364], ["O", "1a", 0.1169, 0.8628, 0.2843], ["O", "1a", 0.1356, 0.3965, 0.7301], ["O", "1a", 0.1462, 0.8704, 0.7291], ["O", "1a", 0.1522, 0.3976, 0.2297], ["O", "1a", 0.5986, 0.8616, 0.2626], ["O", "1a", 0.6088, 0.3853, 0.7651], ["O", "1a", 0.6186, 0.8668, 0.7636], ["O", "1a", 0.6399, 0.3967, 0.2085]], "relaxed_in": "r²SCAN+U (U = 1.4 eV on Ti)", "starting_structure": "a calculated one from the Materials Project"}, "ground_state": {"method": "r²SCAN+U", "program": "dft", "energy_above_hull_meV_per_atom": 32, "magnetic_order": "antiferromagnetic"}, "notes_on_the_results": {"notes": ["Holes: 3.55 mₑ along c, 52 at 17° from the normal to the ac plane and 350 at 2° from the normal to the bc plane, with a harmonic mean of 9.87. Their density-of-states mass, with all bands and valleys, is 13.4 mₑ. At the edge's own wavevector, the next band of its spin lies 0.22 eV lower. Among the states within 0.1 eV of the edge, that vertical distance falls to about 0.13 eV.", "The gap of these bands, 1.21 eV, is well under HSE06's, 2.07, but HSE06 can overstate the gaps of such compounds, so either may be the nearer.", "The magnetic cell is twice as large as the crystal's primitive cell. That folds the bands, so the next band can be the same one, brought from another wavevector.", "The remaining notes are on the crystal's structure and ground state.", "The crystal's relaxation began in space group R3m with 14 atoms in the primitive cell, and didn't keep that symmetry.", "The crystal lies 32 meV per atom above another structure of this formula, one from the Materials Project in space group P4_1."], "on_the_method": {"known_error": "We have no test on magnets or on bands as narrow as its electrons' and holes', whose masses depend strongly on the functional and the U, and whose real carriers often hop as small polarons."}}, "run_times": {"this_property": ["r²SCAN+U single point with band energies, 4 runs (28 atoms, 126 k-points, spin-polarised): from 90 s (bands at 99 k-points) to 5.0 min (bands at 300 k-points) on 16 vCPUs (AMD EPYC), summing to 11 min.", "BoltzTraP2, band interpolation and Boltzmann transport (28 atoms, 16 bands, 359 irreducible k-points): 6 s on 4 vCPUs (Intel Xeon).", "Together these used 3.0 vCPU-hours."]}}